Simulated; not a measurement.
{"formula": "CsRbFeBr4", "space_group": "P-1", "property": "orbital make-up of the electronic states", "method": {"name": "r²SCAN+U+rVV10 (U = 2.5 eV on Fe), with Löwdin's projections of the states", "program": "our DFT code", "known_error": "In our tests on eleven compounds of Cr to Ni, VASP's U, which acts on other orbitals than our DFT code's, gave the d states 1 to 9 points more of the valence edge, in one made the lowest empty state another band's, and moved the d states' centre up by up to 0.4 eV and the anion's p down by up to 0.6 in the five where those were compared, while another choice of orbitals often changes a share by 10 to 60% of itself."}, "notes": ["Our DFT code projects the states on free atoms' orbitals, made orthogonal by Löwdin's method, and our own script averages over energy, so counts and shares are approximate.", "A shell's centre is the mean energy of the middle 80% of its filled states, over all its element's atoms, and its marks are the means around their 10% and 90% points. Its count includes its share of the bonds, so a formally empty shell has one too.", "Energies are from the valence-band top, and states are counted down to −12 eV, or −17 for Cs 5p, Rb 4p and Br 4p. A shell may have gaps between its marks, so its centre is a mean and needn't be a level. Weight in a distant band can pull a mark far out, and the centre too.", "The U lowers the filled states of the shell that it acts on and raises the empty ones, so these figures depend on its size.", "The shares of the highest filled and the lowest empty state are means over any states that are degenerate with them. Those within 0.3 eV can differ, since a flatter band nearby can outweigh that state.", "The rest of the states lies in shells that aren't named, such as most elements' outer s, or in no orbital, as between the atoms. Most metals' empty p shells aren't projected on, so their neighbours' counts and shares take in part of that weight.", "The empty d shell of Cs isn't projected on, so the other atoms' shares take in part of that weight.", "These states are calculated without spin–orbit coupling, which would split Br 4p, Cs 5p and Rb 4p.", "The remaining notes are on the crystal's structure and ground state.", "In our tests on five chlorides and bromides, the gap in r²SCAN with a U was up to 1.5 eV too narrow.", "r²SCAN+U+rVV10 can choose the wrong magnetic order, or give one to a crystal that really has none.", "With a U, an order of the d orbitals can distort a crystal far more than it really does."], "caution": "The crystal's structure or ground state is in some doubt; see the notes after the results.", "values": {"filled_shells": {"Cs 5p": {"electrons_per_atom": 6.0, "centre_eV": -7.4, "lower_mark_eV": -7.5, "upper_mark_eV": -7.3}, "Rb 4p": {"electrons_per_atom": 6.0, "centre_eV": -9.97, "lower_mark_eV": -10.0, "upper_mark_eV": -9.9}, "Fe 3d": {"electrons_per_atom": 6.3, "centre_eV": -3.7, "lower_mark_eV": -5.0, "upper_mark_eV": -0.5}, "Br 4p": {"electrons_per_atom": 5.7, "centre_eV": -1.94, "lower_mark_eV": -3.3, "upper_mark_eV": -1.0}}, "shares_within_0.3_eV_of_the_valence_band_top_percent": {"Fe 3d": 68, "Br 4p": 31, "the rest": 1}, "shares_within_0.3_eV_of_the_conduction_band_bottom_percent": {"Fe 3d": 87, "Br 4p": 7, "the rest": 6}, "shares_of_the_highest_filled_state_percent": {"Fe 3d": 66, "Br 4p": 33, "the rest": 1}, "shares_of_the_lowest_empty_state_percent": {"Fe 3d": 90, "Br 4p": 6, "the rest": 4}}, "structure": {"cell": {"a": 6.861, "b": 7.57, "c": 10.039, "alpha": 90.29, "beta": 106.86, "gamma": 90.38}, "sites": [["Cs", "2i", 0.2339, 0.2484, 0.4049], ["Rb", "2i", 0.3349, 0.7447, 0.0312], ["Fe", "2i", 0.1051, 0.247, 0.7818], ["Br", "2i", 0.1845, 0.2493, 0.0391], ["Br", "2i", 0.2523, 0.7472, 0.3515], ["Br", "2i", 0.272, 0.5101, 0.7227], ["Br", "2i", 0.2788, 0.988, 0.728]], "relaxed_in": "r²SCAN+U+rVV10 (U = 2.5 eV on Fe)", "starting_structure": "a calculated one from the Alexandria database"}, "ground_state": {"method": "r²SCAN+U+rVV10", "program": "our DFT code", "energy_above_hull_meV_per_atom": 21, "magnetic_order": "antiferromagnetic"}, "notes_on_the_results": {"notes": ["The highest energy at which Cs 5p holds most of the states is −7.33 eV, and the next band begins 2.25 eV above that. The highest energy at which Rb 4p holds most of the states is −9.88 eV, and the next band begins 2.40 eV above that.", "The remaining notes are on the crystal's structure and ground state.", "The crystal's relaxation began in space group P2_1/m with 14 atoms in the primitive cell, and didn't keep that symmetry.", "The electrons with a U may settle in several states, and this is the lowest that a search found in this cell."]}, "run_times": {"this_property": ["Our DFT code, r²SCAN+U+rVV10 single point with density of states (28 atoms, 3×3×3 k-mesh, 6×6×6 k-mesh for the density of states, spin-polarised): 5.2 min on 16 vCPUs (Intel Xeon)."]}}